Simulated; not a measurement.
{"material": "Ti₃Pt on diamond(110)", "family": "contacts to diamond", "design": {"semiconductor": "diamond", "face": "(110)", "contact": "Ti3Pt", "termination": null}, "name": "Ti₃Pt on diamond(110)", "semiconductor": "diamond", "semiconductor_face": "(110)", "contact": "Ti3Pt", "contact_structure": "relaxed from COD 1523943", "contact_space_group": "Pm-3n", "spin": "none, so any magnetic order is left out", "terminating_element": null, "segregated_element": null, "method": "Periodic cells of alternating semiconductor and contact, each with two interfaces and its own orientation of the contact, which takes the strain. The learned potential PET-MAD chose each cell's endings and arrangement. Our DFT code then relaxed all but the semiconductor's middle in r²SCAN (PAW, 480 eV). A barrier joins r²SCAN's Fermi level to the bulk's HSE06 band edges through the electrostatic potential in that middle, with spin–orbit coupling in the valence edge. It and the interface energy are means of the cell's two interfaces. The interface energy is against the bulk semiconductor and the strained contact, whose strain energy is the learned potential's, at the chemical potentials given, which are in the middle of any range that is left free, and against the pure element for any added atoms. That with no reservoir has each cell at the potentials that favour it least, of those that the two crystals allow. A relaxation has settled once its forces are under 0.12 eV/Å and the next step promises under 0.03 eV, or once they are under 0.35 eV/Å and two steps have gained under 0.03 eV.", "check_against_measurements": {"summary": "This method failed its comparison with measurements on such contacts. Against published hole barriers of 38 contacts on bare or terminated diamond, it was 0.62 eV off (root mean square), and 0.31 eV too high on average. The difference between two contacts or terminations was 0.66 eV off, which ties with the 0.67 eV of predicting none. Compounds and interface energies are unchecked. That comparison came before terminated faces were made to keep their order, and a rerun of most of those cases was no better. The calculated gap is 5.30 eV, against a measured 5.47 (as quoted by Baumann and Nemanich, Journal of Applied Physics 83, 2072, 1998). So these values are this method's, and aren't known to be a real contact's.", "properties": {}}, "notes": ["with one cell, the barrier is that of the arrangement found, and another search could give a different one", "every interface is clean and at 0 K; the search lets the outer 3 to 4 Å of each crystal mix, which for a reactive metal can take up most or all of the contact, as that may be only 11 Å thick", "the search is short and can miss the lowest arrangement, and the barriers have no image lowering or band bending", "the k-mesh is shifted to leave out the zone's centre, so states at a band's very edge aren't sampled; a negative barrier means that the Fermi level lies in the band, and its size is rough", "VASP supplied the band edges' small steps from the k-mesh to the true extrema, and the spin–orbit shift"], "electron_barrier_eV": 4.14, "hole_barrier_eV": 1.15, "hse06_band_gap_eV": 5.3, "interface_energy_J_per_m2": 2.75, "interface_energy_with_no_reservoir_J_per_m2": 2.96, "values_are": "means over the cells", "cells_without_a_result": 0, "barrier_standard_error_eV": 0.14, "barrier_standard_error_is": "from the 0.14 eV by which such a contact's cells usually scatter", "chemical_potentials_against_the_elements_eV": {"C": 0.0, "Ti": -0.47, "Pt": -1.4}, "cells": [{"contact_face": "(110)", "contact_strains_percent": [0.3, 0.3], "area_angstrom2": 35.9, "formula": "C130Pt8Ti26", "electron_barrier_eV": 4.14, "hole_barrier_eV": 1.15, "interface_energy_J_per_m2": 2.75, "k_mesh": [6, 4, 1], "largest_force_eV_per_angstrom": 0.345, "relaxation_settled": true, "thickest_mixed_layer_angstrom": 0.1, "contact_atoms": 34, "contact_atoms_over_3.6_angstrom_from_the_semiconductors": 20, "structure_from_the_learned_potential": {"lattice_angstrom": [[5.035, 0.0, 0.0], [0.0, 7.121, 0.0], [-2.533, -3.363, 35.819]], "species": ["Ti", "Ti", "Pt", "Pt", "Ti", "Ti", "C", "Ti", "Ti", "C", "C", "C", "C", "C", "C", "C", "C", "C", "C", "C", "C", "C", "C", "C", "C", "C", "C", "C", "C", "C", "C", "C", "C", "C", "C", "C", "C", "C", "C", "C", "C", "C", "C", "C", "C", "C", "C", "C", "C", "C", "C", "C", "C", "C", "C", "C", "C", "C", "C", "C", "C", "C", "C", "C", "C", "C", "C", "C", "C", "C", "C", "C", "C", "C", "C", "C", "C", "C", "C", "C", "C", "C", "C", "C", "C", "C", "C", "C", "C", "C", "C", "C", "C", "C", "C", "C", "C", "C", "C", "C", "C", "C", "C", "C", "C", "C", "C", "C", "C", "C", "C", "C", "C", "C", "C", "C", "C", "C", "C", "C", "C", "C", "C", "C", "C", "C", "C", "C", "C", "C", "C", "C", "C", "C", "C", "C", "C", "Ti", "Ti", "C", "Ti", "Ti", "Pt", "Pt", "Ti", "Ti", "Ti", "Ti", "Ti", "Ti", "Pt", "Pt", "Ti", "Ti", "Ti", "Ti", "Ti", "Ti", "Pt", "Pt", "Ti", "Ti", "Ti", "Ti"], "cartesian_positions_angstrom": [[3.609, 3.809, -13.512], [1.152, 5.897, -13.221], [1.069, 3.04, -12.814], [3.687, 6.496, -12.626], [2.707, 1.701, -11.316], [2.476, 4.604, -11.011], [2.249, 6.775, -11.018], [0.216, 0.669, -10.936], [5.011, 4.444, -10.942], [2.472, 6.188, -9.51], [1.288, 1.872, -9.471], [2.544, 2.716, -9.47], [0.014, 2.713, -9.467], [5.027, 6.176, -9.448], [3.816, 1.82, -9.454], [3.762, 5.334, -9.402], [1.23, 5.297, -9.363], [2.508, 0.015, -8.242], [3.773, 0.888, -8.218], [1.265, 0.904, -8.221], [-0.002, 0.013, -8.211], [2.527, 3.57, -8.172], [0.0, 3.57, -8.162], [3.77, 4.456, -8.154], [1.259, 4.441, -8.141], [2.52, 6.24, -6.942], [3.772, 1.765, -6.928], [1.258, 1.778, -6.933], [-0.008, 2.662, -6.918], [2.521, 2.663, -6.924], [0.006, 6.238, -6.925], [3.781, 5.343, -6.911], [1.263, 5.341, -6.908], [2.519, 0.002, -5.668], [3.78, 0.883, -5.668], [1.261, 0.891, -5.67], [0.005, -0.002, -5.663], [-0.001, 3.557, -5.658], [2.513, 3.558, -5.661], [3.773, 4.446, -5.658], [1.257, 4.452, -5.658], [2.518, 6.224, -4.408], [3.777, 1.775, -4.411], [5.034, 6.228, -4.402], [1.26, 1.778, -4.406], [2.519, 2.667, -4.408], [5.035, 2.667, -4.404], [1.257, 5.34, -4.404], [3.777, 5.338, -4.407], [0.0, 0.0, -3.147], [3.777, 4.451, -3.147], [0.0, 3.561, -3.147], [3.777, 0.89, -3.147], [2.518, 0.0, -3.147], [1.259, 4.451, -3.147], [2.518, 3.561, -3.147], [1.259, 0.89, -3.147], [1.259, 1.78, -1.888], [0.0, 6.231, -1.888], [1.259, 5.341, -1.888], [0.0, 2.67, -1.888], [3.777, 1.78, -1.888], [2.518, 6.231, -1.888], [3.777, 5.341, -1.888], [2.518, 2.67, -1.888], [2.518, 3.561, -0.629], [1.259, 0.89, -0.629], [2.518, 0.0, -0.629], [1.259, 4.451, -0.629], [0.0, 3.561, -0.629], [3.777, 0.89, -0.629], [0.0, 0.0, -0.629], [3.777, 4.451, -0.629], [3.777, 5.341, 0.629], [2.518, 2.67, 0.629], [3.777, 1.78, 0.629], [2.518, 6.231, 0.629], [1.259, 5.341, 0.629], [0.0, 2.67, 0.629], [1.259, 1.78, 0.629], [0.0, 6.231, 0.629], [0.0, 0.0, 1.888], [3.777, 4.451, 1.888], [0.0, 3.561, 1.888], [3.777, 0.89, 1.888], [2.518, 0.0, 1.888], [1.259, 4.451, 1.888], [2.518, 3.561, 1.888], [1.259, 0.89, 1.888], [1.259, 1.78, 3.147], [0.0, 6.231, 3.147], [1.259, 5.341, 3.147], [0.0, 2.67, 3.147], [3.777, 1.78, 3.147], [2.518, 6.231, 3.147], [3.777, 5.341, 3.147], [2.518, 2.67, 3.147], [2.518, 3.564, 4.408], [3.772, 0.885, 4.403], [1.258, 0.886, 4.399], [2.515, -0.005, 4.402], [-0.002, 3.558, 4.403], [-0.003, 7.121, 4.417], [1.253, 4.449, 4.403], [3.78, 4.448, 4.414], [3.77, 1.782, 5.647], [2.512, 2.67, 5.658], [-0.004, 2.669, 5.656], [1.253, 1.776, 5.653], [2.514, 6.222, 5.663], [1.249, 5.34, 5.668], [3.773, 5.341, 5.668], [-0.008, 6.222, 5.674], [3.775, 0.896, 6.902], [2.505, 3.564, 6.915], [5.032, 3.561, 6.926], [1.251, 0.89, 6.913], [2.511, 7.116, 6.915], [1.254, 4.458, 6.926], [3.767, 4.45, 6.928], [-0.005, -0.007, 6.935], [3.766, 1.79, 8.142], [2.509, 2.664, 8.158], [1.246, 1.776, 8.153], [0.002, 2.654, 8.175], [2.505, 6.224, 8.203], [1.25, 5.345, 8.209], [3.767, 5.329, 8.222], [-0.018, 6.21, 8.225], [3.738, 0.926, 9.358], [1.238, 0.893, 9.396], [1.291, 4.409, 9.442], [2.499, 0.052, 9.445], [2.522, 3.518, 9.464], [0.019, 3.518, 9.464], [3.795, 4.355, 9.462], [4.982, 0.04, 9.498], [2.486, 1.798, 10.932], [2.734, 5.565, 10.926], [4.756, 6.577, 11.005], [4.988, 1.629, 10.997], [0.19, 4.533, 11.312], [1.163, 6.859, 12.616], [3.578, 3.189, 12.808], [3.662, 0.332, 13.202], [1.076, 2.428, 13.503], [4.833, 5.024, 14.444], [2.306, 5.023, 14.283], [1.107, 0.495, 15.222], [3.595, 2.262, 15.278], [3.596, 6.781, 16.093], [1.067, 3.203, 16.125], [1.079, 5.872, 17.012], [3.571, 4.096, 17.059], [4.857, 1.433, 17.905], [2.325, 1.439, 17.905], [1.079, 4.12, 18.797], [3.565, 5.903, 18.758], [3.592, 3.216, 19.716], [1.064, 6.788, 19.685], [1.103, 2.374, 20.587], [3.596, 0.61, 20.537], [4.828, 4.964, 21.367], [2.298, 4.97, 21.53]]}, "structure_relaxed_in_r2scan": {"lattice_angstrom": [[5.035, 0.0, 0.0], [0.0, 7.121, 0.0], [-2.55, -3.421, 35.739]], "species": ["Ti", "Ti", "Pt", "Pt", "Ti", "Ti", "C", "Ti", "Ti", "C", "C", "C", "C", "C", "C", "C", "C", "C", "C", "C", "C", "C", "C", "C", "C", "C", "C", "C", "C", "C", "C", "C", "C", "C", "C", "C", "C", "C", "C", "C", "C", "C", "C", "C", "C", "C", "C", "C", "C", "C", "C", "C", "C", "C", "C", "C", "C", "C", "C", "C", "C", "C", "C", "C", "C", "C", "C", "C", "C", "C", "C", "C", "C", "C", "C", "C", "C", "C", "C", "C", "C", "C", "C", "C", "C", "C", "C", "C", "C", "C", "C", "C", "C", "C", "C", "C", "C", "C", "C", "C", "C", "C", "C", "C", "C", "C", "C", "C", "C", "C", "C", "C", "C", "C", "C", "C", "C", "C", "C", "C", "C", "C", "C", "C", "C", "C", "C", "C", "C", "C", "C", "C", "C", "C", "C", "C", "C", "Ti", "Ti", "C", "Ti", "Ti", "Pt", "Pt", "Ti", "Ti", "Ti", "Ti", "Ti", "Ti", "Pt", "Pt", "Ti", "Ti", "Ti", "Ti", "Ti", "Ti", "Pt", "Pt", "Ti", "Ti", "Ti", "Ti"], "cartesian_positions_angstrom": [[3.65, 3.813, -13.506], [1.167, 5.983, -13.108], [1.143, 3.09, -12.827], [3.723, 6.498, -12.594], [2.647, 1.67, -11.315], [2.49, 4.576, -10.982], [2.236, 6.739, -11.021], [0.176, 0.712, -10.89], [5.02, 4.411, -10.93], [2.472, 6.178, -9.515], [1.293, 1.873, -9.442], [2.55, 2.705, -9.452], [0.021, 2.713, -9.448], [5.027, 6.186, -9.441], [3.814, 1.82, -9.436], [3.766, 5.347, -9.389], [1.232, 5.309, -9.347], [2.518, 0.015, -8.228], [3.785, 0.88, -8.219], [1.271, 0.893, -8.225], [0.008, 0.005, -8.182], [2.531, 3.574, -8.172], [0.002, 3.57, -8.156], [3.775, 4.455, -8.154], [1.26, 4.438, -8.133], [2.521, 6.234, -6.941], [3.78, 1.767, -6.925], [1.264, 1.778, -6.929], [0.0, 2.661, -6.922], [2.526, 2.661, -6.928], [0.002, 6.229, -6.916], [3.776, 5.346, -6.908], [1.264, 5.345, -6.896], [2.519, 0.001, -5.672], [3.777, 0.881, -5.668], [1.262, 0.884, -5.671], [0.002, 0.001, -5.662], [0.001, 3.553, -5.656], [2.52, 3.552, -5.658], [3.777, 4.442, -5.661], [1.262, 4.442, -5.656], [2.519, 6.227, -4.409], [3.778, 1.775, -4.409], [5.037, 6.228, -4.404], [1.26, 1.778, -4.411], [2.521, 2.664, -4.402], [5.035, 2.665, -4.401], [1.26, 5.336, -4.405], [3.778, 5.336, -4.408], [0.0, 0.0, -3.147], [3.777, 4.451, -3.147], [0.0, 3.561, -3.147], [3.777, 0.89, -3.147], [2.518, 0.0, -3.147], [1.259, 4.451, -3.147], [2.518, 3.561, -3.147], [1.259, 0.89, -3.147], [1.259, 1.78, -1.888], [0.0, 6.231, -1.888], [1.259, 5.341, -1.888], [0.0, 2.67, -1.888], [3.777, 1.78, -1.888], [2.518, 6.231, -1.888], [3.777, 5.341, -1.888], [2.518, 2.67, -1.888], [2.518, 3.561, -0.629], [1.259, 0.89, -0.629], [2.518, 0.0, -0.629], [1.259, 4.451, -0.629], [0.0, 3.561, -0.629], [3.777, 0.89, -0.629], [0.0, 0.0, -0.629], [3.777, 4.451, -0.629], [3.777, 5.341, 0.629], [2.518, 2.67, 0.629], [3.777, 1.78, 0.629], [2.518, 6.231, 0.629], [1.259, 5.341, 0.629], [0.0, 2.67, 0.629], [1.259, 1.78, 0.629], [0.0, 6.231, 0.629], [0.0, 0.0, 1.888], [3.777, 4.451, 1.888], [0.0, 3.561, 1.888], [3.777, 0.89, 1.888], [2.518, 0.0, 1.888], [1.259, 4.451, 1.888], [2.518, 3.561, 1.888], [1.259, 0.89, 1.888], [1.259, 1.78, 3.147], [0.0, 6.231, 3.147], [1.259, 5.341, 3.147], [0.0, 2.67, 3.147], [3.777, 1.78, 3.147], [2.518, 6.231, 3.147], [3.777, 5.341, 3.147], [2.518, 2.67, 3.147], [2.514, 3.569, 4.402], [3.778, 0.897, 4.406], [1.261, 0.896, 4.409], [2.52, 0.002, 4.406], [0.003, 3.562, 4.406], [0.001, 7.125, 4.41], [1.254, 4.459, 4.41], [3.78, 4.453, 4.411], [3.772, 1.784, 5.662], [2.515, 2.678, 5.657], [-0.002, 2.669, 5.659], [1.259, 1.783, 5.668], [2.522, 6.229, 5.665], [1.262, 5.345, 5.674], [3.78, 5.342, 5.678], [0.002, 6.227, 5.672], [3.778, 0.885, 6.906], [2.511, 3.565, 6.93], [5.04, 3.561, 6.93], [1.257, 0.882, 6.918], [2.518, 7.115, 6.925], [1.254, 4.463, 6.934], [3.779, 4.448, 6.938], [-0.001, -0.007, 6.944], [3.773, 1.788, 8.145], [2.516, 2.659, 8.168], [1.254, 1.772, 8.167], [0.008, 2.653, 8.178], [2.52, 6.223, 8.196], [1.262, 5.346, 8.232], [3.784, 5.335, 8.235], [-0.005, 6.213, 8.231], [3.739, 0.917, 9.358], [1.242, 0.878, 9.401], [1.292, 4.404, 9.447], [2.501, 0.039, 9.456], [2.533, 3.511, 9.462], [0.026, 3.521, 9.461], [3.803, 4.353, 9.451], [4.981, 0.049, 9.521], [2.493, 1.816, 10.943], [2.687, 5.515, 10.902], [4.749, 6.606, 11.028], [4.998, 1.65, 10.991], [0.124, 4.555, 11.324], [1.194, 6.852, 12.605], [3.641, 3.145, 12.836], [3.672, 0.25, 13.12], [1.112, 2.419, 13.518], [4.865, 4.983, 14.488], [2.334, 4.976, 14.282], [1.152, 0.451, 15.179], [3.626, 2.147, 15.244], [3.639, 6.726, 16.093], [1.105, 3.167, 16.127], [1.132, 5.845, 16.994], [3.612, 4.016, 17.034], [4.885, 1.408, 17.876], [2.368, 1.409, 17.876], [1.13, 4.094, 18.758], [3.611, 5.922, 18.719], [3.634, 3.212, 19.66], [1.1, 6.77, 19.625], [1.143, 2.364, 20.571], [3.617, 0.669, 20.508], [4.857, 4.949, 21.265], [2.324, 4.959, 21.472]]}}], "notes_on_the_results": {"notes": ["the search could add or remove atoms at the chemical potentials given, as if from a reservoir, and the interface energy includes what that gained; had the two crystals been their only source, with pure elements left over, the same cells would give 2.96 J/m², or less if those elements reacted in turn"]}, "run_times": ["structure search with the learned potential PET-MAD (164 atoms): 999 s on 16 vCPUs (AMD EPYC).", "r²SCAN relaxation in our DFT code (164 atoms): 542 s on 16 vCPUs (Intel Xeon).", "r²SCAN single point in our DFT code (164 atoms): 591 s on 16 vCPUs (Intel Xeon)."]}